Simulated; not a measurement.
{"formula": "ScThI6", "space_group": "P-31m", "property": "refractive index and optical absorption", "method": {"name": "r²SCAN+rVV10 by independent particles, moved to HSE06's gap, without excitons, local fields, phonons or spin–orbit coupling", "program": "dft", "known_error": "We have no test on magnets, and in our tests on 54 other crystals with direct gaps over 1.2 eV, it missed the refractive index measured below the gap by 3% on average."}, "notes": ["In a magnet one shift for all transitions is crude, and those within an ion's own shell, which colour many such crystals, are missing. Local fields would lower the index and the absorption most for light polarised perpendicular to its chains. If p, d or f levels of I form a band edge, spin–orbit coupling mixes them, which can brighten a weak or forbidden transition, though not one that parity forbids, and can shrink the spread between polarisations.", "The onsets share the error of HSE06's gap. We have no test on such magnets, and in our tests on 44 magnetic insulators of 3d metals HSE06 missed the measured gap by 0.7 eV on average.", "The remaining notes are on the crystal's structure and ground state.", "Without a U, the gap in r²SCAN+rVV10 of a compound with moments on an open d shell can be several times too narrow.", "r²SCAN+rVV10 can choose the wrong magnetic order, or give one to a crystal that really has none."], "caution": "Some of these results are doubtful; see the notes after them.", "structure": {"cell": {"a": 7.385, "c": 7.143}, "sites": [["Sc", "1a", 0, 0, 0], ["Th", "1b", 0, 0, 0.5], ["I", "6k", 0.3296, 0, 0.2346]], "relaxed_in": "r²SCAN+rVV10", "starting_structure": "a calculated one from the Alexandria database"}, "values": {"refractive_index_at_long_wavelengths": 2.32, "electronic_permittivity": 5.38, "refractive_index_at_589_nm": 2.83, "refractive_index_at_589_nm_by_polarisation": {"across c": 2.25, "along c": 3.74}, "birefringence_at_long_wavelengths": 0.554, "birefringence_at_589_nm": 1.503, "abbe_number": null, "onset_of_direct_absorption_at_1_per_μm_eV": 1.5, "onset_above_band_gap_eV": 0.06, "onset_of_direct_absorption_at_10_per_μm_eV": 1.5, "direct_absorption_at_589_nm_per_μm": 1.6, "efficiency_of_an_ideal_solar_cell_0.5_μm_thick_by_direct_absorption_percent": 21.3}, "ground_state": {"method": "r²SCAN+rVV10", "program": "dft", "energy_above_hull_meV_per_atom": 10, "magnetic_order": "antiferromagnetic"}, "notes_on_the_results": {"notes": ["Every transition is moved up by 0.45 eV, which makes the least direct gap 1.50 eV, as in HSE06. The band gap in HSE06 is 1.44 eV, and without phonons nothing is absorbed between the two.", "The transition across r²SCAN+rVV10's least direct gap is weak: its Kane energy 2|p|²/m is 0.64 eV, as a mean over polarisations (0.03 across c and 1.9 along c). The first transition at that point whose mean Kane energy is 1 eV or more lies 2.65 eV higher. But absorption is strong just above that gap, so the transition across the least direct gap doesn't describe the edge.", "Some polarisation reaches 1 per μm at 1.50 eV, but from 1.79 to 1.97 eV none does, and only at 2.24 eV do they all. By axis, it is first reached at 2.20 eV across c and 1.50 eV along c. In between, the strongest absorption falls back to 0.00 per μm, at 1.86 eV.", "Up to 8 eV, the mean ε₂, smoothed by 0.1 eV, has 5 peaks, of which the lowest in energy and the most prominent are 4.8 at 1.6 eV, 3.4 at 2.2 eV, 5.5 at 4.8 eV and 5.9 at 6.9 eV.", "Light of 589 nm lies above the direct gap, so the index there is the real part of a complex one, which we haven't tested and which can change fast with the wavelength. The mean index doesn't rise from 656 nm to 486, where it is 2.18 and 1.94, so it has no Abbe number.", "Sunlight (AM1.5G) offers 31.4 mA/cm² above the band gap of 1.44 eV, of which a film 500 nm thick on a mirror, with no reflection at its front, absorbs 20.5 by direct transitions. With only the radiative loss of a perfect absorber with that gap, a film's efficiency would be 21.3%.", "The order of its spins splits polarisations that the given structure makes alike, so the spread of the onsets is unsure, and the birefringence may owe something to that order.", "A weaker band lies below the main absorption, and the onset at 1 per μm may be either's.", "The remaining notes are on the crystal's structure and ground state.", "The crystal's relaxation began in space group C2/m with 8 atoms in the primitive cell, and ended within 0.03 Å of the higher symmetry of space group P-31m."]}, "run_times": {"this_property": ["HSE06 single point with band energies (16 atoms, 12 k-points, bands at 6 k-points, spin-polarised): 2.5 min on 32 vCPUs (Intel Xeon).", "r²SCAN+rVV10 single point with independent-particle optics (16 atoms, 72 k-points, 36-point k-mesh for the optics, 271 bands, k·p interpolation between the k-points, spin-polarised): 1.7 min on 16 vCPUs (AMD EPYC).", "r²SCAN+rVV10 single point with independent-particle optics (16 atoms, 72 k-points, 1 k-point for the optics, 63 empty bands, spin-polarised): 94 s on 16 vCPUs (AMD EPYC).", "Together these used 2.2 vCPU-hours."]}}